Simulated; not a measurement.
{"formula": "Sc2Al", "space_group": "P6_3/mmc", "property": "magnetic ordering temperature, exchange couplings and magnons", "method": {"name": "r²SCAN linear response, with a classical Monte Carlo", "program": "The DFT code and UppASD 6.0.2"}, "notes": ["The spins are turned slightly, with all the electrons free to relax, and the energy is mapped on E = −Σ J e·e over pairs of unit vectors, so a positive J favours parallel spins.", "The Curie–Weiss temperature is much rougher than an ordering temperature, and can have the wrong sign where couplings compete.", "A coupling's neighbours are the number of such pairs that an atom of its first site has, on average.", "An element's sites are numbered as they come in the structure."], "caution": "Some of these results are doubtful; see the notes after them.", "values": {"curie_temperature_K": 105, "mean_field_temperature_K": 153, "curie_weiss_temperature_K": 153, "model_keeps_the_order": true, "magnon_bandwidth_meV": 199, "mean_spins_with_what_they_induce_μB": {"Sc1": 0.78}, "chief_couplings": [{"pair": "Sc1–Sc1", "distance_Å": 3.08, "neighbours": 2, "J_meV": 11.9}, {"pair": "Sc1–Sc1", "distance_Å": 4.89, "neighbours": 6, "J_meV": 2.8}, {"pair": "Sc1–Sc1", "distance_Å": 5.78, "neighbours": 12, "J_meV": 0.8}, {"pair": "Sc1–Sc1", "distance_Å": 6.16, "neighbours": 2, "J_meV": -5.0}, {"pair": "Sc1–Sc1", "distance_Å": 7.87, "neighbours": 12, "J_meV": -0.4}, {"pair": "Sc1–Sc1", "distance_Å": 8.47, "neighbours": 6, "J_meV": 0.5}, {"pair": "Sc1–Sc1", "distance_Å": 9.24, "neighbours": 2, "J_meV": 1.7}]}, "structure": {"cell": {"a": 4.891, "c": 6.163}, "sites": [["Sc", "2a", 0, 0, 0], ["Sc", "2c", "1/3", "2/3", 0.25], ["Al", "2d", "1/3", "2/3", 0.75]], "relaxed_in": "r²SCAN", "starting_structure": "a calculated one from the Open Quantum Materials Database"}, "ground_state": {"method": "r²SCAN", "program": "dft", "energy_above_hull_meV_per_atom": 0, "magnetic_order": "ferromagnetic", "kind_of_order_is_decided_in_this_method": false}, "notes_on_the_results": {"notes": ["In this calculation it is a metal. The moment on Sc2 (0.31 μB) counts as induced, and not as a spin. Induced moments are by Hirshfeld's partitioning.", "All of one atom's couplings add up to: Sc1 +39.6 meV. The model fades them out between 12 and 24 Å, and each sum is of the faded ones, though the chief couplings are given whole.", "In the model this order is stable against every small turn, so no spiral, canting or other order lies lower.", "Moments this small change their size as they turn, which the model leaves out, so the temperatures may be wrong by a factor of two or more. Couplings that oppose this order cancel 40% of those that favour it. The Monte Carlo's figure is sensitive to errors in that share.", "The magnons are from linear spin-wave theory without anisotropy, and the stiffness D of ħω = Dq² is 366 meV Å², the geometric mean of three principal values that run from 310 to 400. That is an exchange stiffness A of 1.8 pJ/m. But the long waves depend too much on distant couplings for that to be given as a value. The higher magnons would be broadened by the electrons' spin flips. The model holds these small moments at a fixed size, so its magnons may be far off.", "The response is on a k-mesh of 400 points, with a smearing of 0.1 eV.", "A metal's distant couplings converge slowly. In our test on 142 metals of up to 16 atoms, by the force theorem, a k-mesh 1.5 times as fine, with the couplings faded out by 36 Å, changed the mean-field temperature by a median 1%. It changed those stiffnesses and magnon speeds that we would give as values by a median 3%, and one in ten by over 14%, and it reversed the order's stability against small turns in 9 of the metals.", "The remaining notes are on the crystal's structure and ground state.", "The crystal's relaxation began in space group Pnma with 12 atoms in the primitive cell, and ended within 0.03 Å of the higher symmetry of space group P6_3/mmc.", "The magnetic order is undecided, since the lowest states are too close to rank with confidence. DFT often gives a metal weak moments that the real one lacks, so this one's may not be real."]}, "run_times": {"this_property": ["r²SCAN single point (12 atoms, 72 k-points, spin-polarised, light settings): 13 s on 4 vCPUs (AMD EPYC).", "r²SCAN single point with exchange couplings (12 atoms, 400 k-points, spin-polarised): 21 min on 16 vCPUs (Intel Xeon).", "UppASD, classical Heisenberg Monte Carlo temperature scan with the model's ground state and spin waves (4 spins and 1,828 couplings per cell, supercells of some thousands of spins): 6.8 min on 2 vCPUs (AMD EPYC).", "Together these used 5.7 vCPU-hours."]}}